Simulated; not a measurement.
{"formula": "CaRhIrGe2", "space_group": "I-4m2", "property": "Mössbauer parameters", "of": {"nucleus": "193Ir"}, "method": {"name": "r²SCAN", "program": "dft", "known_error": "These runs use's own PAW data, which differ from the ground state's."}, "notes": ["Spin–orbit coupling is left out, which can move the gradients at and beside Ir. In our tests it moved some heavy elements' by next to nothing, and Bi's in Bi₂Se₃ by over half."], "values": {"sites": {"Ir": {"isomer_shift_mm_per_s": -0.55, "quadrupole_splitting_mm_per_s": 0.47, "Vzz_1e21_V_per_m2": 3.04, "asymmetry": 0, "Vzz_axis": "along c"}}}, "structure": {"cell": {"a": 4.151, "c": 10.388}, "sites": [["Ca", "2a", 0, 0, 0], ["Rh", "2c", 0, 0.5, 0.25], ["Ir", "2d", 0, 0.5, 0.75], ["Ge", "4e", 0, 0, 0.3741]], "relaxed_in": "r²SCAN", "starting_structure": "a calculated one from the Open Quantum Materials Database"}, "ground_state": {"method": "r²SCAN", "program": "dft", "energy_above_hull_meV_per_atom": 0, "magnetic_order": "none"}, "notes_on_the_results": {"notes": ["The parameters are for atoms at rest. Velocities are for the γ ray of 73 keV. The splitting has the sign of eQVzz, for the ground level's tabulated quadrupole moment Q of +751 mb (Stone, IAEA, INDC(NDS)-0833, 2021).", "By Löwdin's projections in the DFT code, Ir's d orbitals hold 8.11 electrons, and dxy + dx²−y² − (dxz + dyz)/2 − dz² is −0.14, with z along the axis of Vzz. These counts move charge from anions to cations, so they compare only between sites with like neighbours, and to about 0.03 electron. A positive imbalance makes Vzz more positive, but uneven p orbitals, which aren't counted, often outweigh it.", "The isomer shift is against Ir metal, from the density at the nucleus by a straight line that is fitted to the measured shifts of 7 sites. So few sites make the known error itself unsure, and five of them are complex ions, which we calculated in salts of our own choice."]}, "run_times": {"this_property": ["r²SCAN single point with electric field gradients (5 atoms, 4,608 k-points): 3.1 min on 4 vCPUs (Intel Xeon).", "r²SCAN single point with electric field gradients on a coarser k-mesh as a check (5 atoms, 2,025 k-points): 17 s on 4 vCPUs (Intel Xeon).", "r²SCAN single point (5 atoms, 972 k-points): 18 s on 4 vCPUs (AMD EPYC).", "Together these used 15 vCPU-minutes."]}}